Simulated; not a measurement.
{"series": "β-Hydride elimination from OiPr in MH(OiPr), in the gas", "what_changes": "the central atom, M", "about": "These values are gathered from the members' own records, and the series may have further members that aren't given here. A pair of members is compared in the methods that have both. The methods disagree on it if two put it in opposite orders, each by more than any stated margin, and it's otherwise too close to tell if one is within that margin. Signs are counted likewise. A percentage is null where the mean size is within the margin. Agreement between methods doesn't show that they're right.", "quantities": [{"quantity": "the reaction's enthalpy at 298 K, in kJ/mol", "methods_and_checks": ["Single points, in Gaussian bases, on PBE0-D3(BJ) structures, with shared vibrational and spin–orbit terms. CCSD(T) is in a triple-zeta basis, with MP2's correction to quadruple zeta. A member may never have been made. The check that follows covers only the members that are marked as within it. On 16 measured enthalpies of reductive elimination (of H2, CH4, SiH4 or a halogen, mostly from groups 13 and 14), ωB97M-V is off by a mean of 11 kJ/mol (3.7%), and passes the marks that were set beforehand."], "members": [{"member": "ZnH(OiPr)", "ωB97M-V": 89.0, "PBE0-D3(BJ)": 96.1, "r²SCAN-D4": 96.5, "ωB97M(2)": 96.9, "CCSD(T)": 106.1}, {"member": "SeH(OiPr)", "ωB97M-V": -55.7, "PBE0-D3(BJ)": -51.5, "r²SCAN-D4": -56.6, "ωB97M(2)": -53.1, "CCSD(T)": -55.9}], "agreement": {"margin": 4.0, "all methods": {"on_each_member's_sign": {"agree": 2, "disagree": 0}, "on_each_pair's_order": {"agree": 1, "disagree": 0}}, "PBE0-D3(BJ) against ωB97M-V": {"on_each_member's_sign": {"agree": 2, "disagree": 0}, "on_each_pair's_order": {"agree": 1, "disagree": 0}, "mean_difference": 5.65, "mean_absolute_difference_as_percent_of_the_mean_size": 7.8, "mean_absolute_difference_in_changes_between_members_as_percent_of_their_mean_size": 2.0}, "r²SCAN-D4 against ωB97M-V": {"on_each_member's_sign": {"agree": 2, "disagree": 0}, "on_each_pair's_order": {"agree": 1, "disagree": 0}, "mean_difference": 3.3, "mean_absolute_difference_as_percent_of_the_mean_size": 5.8, "mean_absolute_difference_in_changes_between_members_as_percent_of_their_mean_size": 5.8}, "ωB97M(2) against ωB97M-V": {"on_each_member's_sign": {"agree": 2, "disagree": 0}, "on_each_pair's_order": {"agree": 1, "disagree": 0}, "mean_difference": 5.25, "mean_absolute_difference_as_percent_of_the_mean_size": 7.3, "mean_absolute_difference_in_changes_between_members_as_percent_of_their_mean_size": 3.7}, "CCSD(T) against ωB97M-V": {"on_each_member's_sign": {"agree": 2, "disagree": 0}, "on_each_pair's_order": {"agree": 1, "disagree": 0}, "mean_difference": 8.45, "mean_absolute_difference_as_percent_of_the_mean_size": 12.0, "mean_absolute_difference_in_changes_between_members_as_percent_of_their_mean_size": 12.0}}}]}